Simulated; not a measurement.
{"subject": "Segregation of C in place of Si to the coincidence interface of tetragonal MoSi2(110) with Ru(0001)", "series": ["Guests in place of Si at the coincidence interface of tetragonal MoSi2(110) with Ru(0001), in which the guest changes", "C in place of Si at the interfaces of MoSi2 (C11b), in which the other material or the faces that meet changes"], "method": "Plane-wave PAW r²SCAN, at a cutoff of 450 eV, with no spin–orbit coupling, zero-point energy or entropy. The periodic cell has 202 sites and one guest for every 1.24 nm² of the interface, 11.9 Å from its images. Its size is fixed, and its second interface, whose atoms are held, is 13.5 Å away across the MoSi2. The learned potential PET-MAD proposed forms at the interface from 116 starts. r²SCAN relaxed 9 of those forms, mostly the likeliest to be lowest. The perfect crystal, in a cell of 81 sites, was searched likewise. Throughout, the perfect crystal included, the guest replaces one Si atom. It may prefer another sort of site, which isn't compared here. A guest beside a vacancy wasn't tried, and a large one may lie lower there. Nor was it tried on the sites of the Ru or inside that, where it may lie lower. Relaxations ran to 0.015 eV/Å, looser than the program's default, on 4 k-points with a Gaussian smearing of 0.25 eV. Each energy is a single point on 21 k-points, at a smearing of 0.15 eV, with a search for lower electronic states, extrapolated to no smearing. In those the program solves a few k-points and interpolates to the rest, which isn't its default, and the search's trials take a coarser mesh. The other cells' meshes are about as dense. The other methods are such single points on r²SCAN's lowest structures, scaled to their own volume of MoSi2: PBEsol (390 eV, lengths × 0.9978) and RPBE (390 eV, lengths × 1.0101). Neighbours are an element's atoms up to 1.25 times as far as its nearest. A segregation energy is a form's energy less that of the guest's lowest form in the perfect crystal, so a negative one means that the interface binds it. The perfect crystal's lowest form was also relaxed in r²SCAN in a cell of 432 sites. That changes its lowest energy by -0.02 eV in r²SCAN, -0.01 eV in PBEsol and -0.01 eV in RPBE, and the segregation energies count from there. Whether the guest would dissolve or precipitate isn't tested.", "known_errors": "In our tests on 6 cases at interfaces, twice the area moved the lowest segregation energy by 0.04 eV on average (8% of the mean size, and at most 0.11 eV), and the change in the work of separation by 0.07 eV on average (8% of the mean size, and at most 0.18 eV). Harder searches on other potentials found a form over 0.05 eV lower, in the bulk or at the interface, in none of 20 random cases, and on the faces in 4 of 20. None of those tests had a compound wire or SiO2. In MoSi2 and WSi2 a defect's energy can converge slowly with the cell's size. So a weak binding's sign may differ at a lower coverage. ", "lab_check": "Too few measurements could be compared to pass or fail our segregation energies at interfaces. Against the only one, a loosely measured enthalpy at Al's interface with Al₂O₃, r²SCAN bound the guest too weakly, by 57% of the measured size.", "clean_interface": {"method": "r²SCAN", "surface_cells_of_wire_and_partner": [7, 19], "angle_between_their_shortest_lattice_vectors_deg": 4.2, "wire_strain_percent": 0, "partner_principal_strains_percent": [1.6, 1.3], "wire_thickness_A": 13.5, "partner_thickness_A": 8.6, "wire_atoms_in_a_full_layer": 21, "wire_atoms_added_at_the_interface": 0, "wires_outer_layers": [{"atoms": 21, "spacing_from_the_partners_first_layer_A": 2.22}], "pairs_across_the_interface": {"Mo-Ru": {"shortest_A": 2.49, "within_3.6_A": {"pairs_per_nm2": 21.8, "mean_A": 2.98}}, "Si-Ru": {"shortest_A": 2.32, "within_3.08_A": {"pairs_per_nm2": 26.6, "mean_A": 2.64}}}, "work_of_separation_J_m2": 4.24, "work_of_parting_one_layer_within_the_wire_J_m2": 3.73, "found_by": "learned potentials' searches over translations and the number of the wire's formula units, with the lowest forms relaxed in r²SCAN. The orientation and termination were chosen, and the interface was kept sharp."}, "in_the_perfect_crystal": [{"form": "in place of Si", "r²SCAN": {"site_without_the_guest": {"neighbours": "9 Si at a mean 2.88 Å and 5 Mo at a mean 2.60 Å", "Voronoi_volume_A3": 13.4}, "guest_off_that_site_A": 0.59, "guest_to_neighbours_A": {"Si": [2.06], "Mo": [2.32, 2.32, 2.32, 2.32]}, "guest_Voronoi_volume_A3": 12.5, "largest_move_of_the_host_A": 0.07, "guest_Bader_charge_e": -1.3}}], "at_the_interface": [{"form": "off its site, on the plane, with one Si site left empty 1.5 Å away", "such_places_per_nm2": 0.81, "r²SCAN": {"site_without_the_guest": {"neighbours": "2 Ru at a mean 2.57 Å, 4 Si at a mean 2.60 Å and 4 Mo at a mean 2.65 Å", "Voronoi_volume_A3": 13.4}, "guest_off_that_site_A": 1.5, "guest_to_neighbours_A": {"Si": [1.91], "Ru": [2.04, 2.04, 2.06], "Mo": [2.31, 2.69]}, "guest_Voronoi_volume_A3": 11.5, "largest_move_of_the_host_A": 0.16, "guest_Bader_charge_e": -1.34, "segregation_energy_eV": -1.55}}, {"form": "off its site, on the plane, with one Si site left empty 1.9 Å away", "such_places_per_nm2": 0.81, "r²SCAN": {"site_without_the_guest": {"neighbours": "1 Ru at a mean 2.40 Å, 6 Si at a mean 2.76 Å and 4 Mo at a mean 2.57 Å", "Voronoi_volume_A3": 13.2}, "guest_off_that_site_A": 1.86, "guest_to_neighbours_A": {"Si": [1.87], "Ru": [1.94, 2.07, 2.09], "Mo": [2.25, 2.74]}, "guest_Voronoi_volume_A3": 11.0, "largest_move_of_the_host_A": 0.31, "guest_Bader_charge_e": -1.45, "segregation_energy_eV": -1.5}}, {"form": "in place of Si, 0.6 Å from the plane", "such_places_per_nm2": 0.81, "r²SCAN": {"site_without_the_guest": {"neighbours": "1 Ru at a mean 2.32 Å, 4 Mo at a mean 2.60 Å and 5 Si at a mean 2.70 Å", "Voronoi_volume_A3": 13.3}, "guest_off_that_site_A": 1.0, "guest_to_neighbours_A": {"Si": [1.9], "Ru": [1.96, 2.19], "Mo": [2.18, 2.33]}, "guest_Voronoi_volume_A3": 11.4, "largest_move_of_the_host_A": 0.24, "guest_Bader_charge_e": -1.36, "segregation_energy_eV": -1.3}}, {"form": "in place of Si, 0.6 Å from the plane", "such_places_per_nm2": 0.81, "r²SCAN": {"site_without_the_guest": {"neighbours": "1 Ru at a mean 2.36 Å, 6 Si at a mean 2.78 Å and 4 Mo at a mean 2.60 Å", "Voronoi_volume_A3": 13.4}, "guest_off_that_site_A": 1.07, "guest_to_neighbours_A": {"Si": [1.91], "Ru": [1.96, 2.16], "Mo": [2.22, 2.36]}, "guest_Voronoi_volume_A3": 11.7, "largest_move_of_the_host_A": 0.24, "guest_Bader_charge_e": -1.34, "segregation_energy_eV": -1.23}}, {"form": "in place of Si, 1.3 Å from the plane", "such_places_per_nm2": 0.81, "r²SCAN": {"site_without_the_guest": {"neighbours": "1 Ru at a mean 2.35 Å, 4 Mo at a mean 2.59 Å and 5 Si at a mean 2.69 Å", "Voronoi_volume_A3": 13.2}, "guest_off_that_site_A": 0.76, "guest_to_neighbours_A": {"Si": [2.02], "Ru": [2.05], "Mo": [2.15, 2.19, 2.2]}, "guest_Voronoi_volume_A3": 11.0, "largest_move_of_the_host_A": 0.63, "guest_Bader_charge_e": -1.34, "segregation_energy_eV": -1.16}}, {"form": "in place of Si, on the plane", "such_places_per_nm2": 0.81, "r²SCAN": {"site_without_the_guest": {"neighbours": "2 Ru at a mean 2.57 Å, 4 Si at a mean 2.62 Å and 4 Mo at a mean 2.64 Å", "Voronoi_volume_A3": 13.5}, "guest_off_that_site_A": 1.48, "guest_to_neighbours_A": {"Ru": [1.99, 2.01, 2.04], "Si": [2.0], "Mo": [2.31, 2.69]}, "guest_Voronoi_volume_A3": 11.5, "largest_move_of_the_host_A": 0.16, "guest_Bader_charge_e": -1.19, "segregation_energy_eV": -1.12}}, {"form": "off its site, on the plane, with one Si site (the roomiest) left empty 1.6 Å away", "such_places_per_nm2": 0.81, "r²SCAN": {"site_without_the_guest": {"neighbours": "3 Ru at a mean 2.71 Å, 4 Si at a mean 2.63 Å and 4 Mo at a mean 2.66 Å", "Voronoi_volume_A3": 13.6}, "guest_off_that_site_A": 1.64, "guest_to_neighbours_A": {"Si": [1.92], "Ru": [1.95, 2.03, 2.15], "Mo": [2.14]}, "guest_Voronoi_volume_A3": 11.4, "largest_move_of_the_host_A": 0.21, "guest_Bader_charge_e": -1.29, "segregation_energy_eV": -0.66}}, {"form": "in place of Si, 0.3 Å from the plane (the tightest site)", "such_places_per_nm2": 0.81, "r²SCAN": {"site_without_the_guest": {"neighbours": "3 Ru at a mean 2.55 Å, 4 Mo at a mean 2.61 Å and 6 Si at a mean 2.88 Å", "Voronoi_volume_A3": 13.1}, "guest_off_that_site_A": 0.8, "guest_to_neighbours_A": {"Ru": [1.96, 2.02, 2.08], "Mo": [2.25, 2.64], "Si": [2.59, 2.88, 3.1]}, "guest_Voronoi_volume_A3": 11.8, "largest_move_of_the_host_A": 0.28, "guest_Bader_charge_e": -0.86, "segregation_energy_eV": -0.51}}], "lowest_form": {"segregation_energy_eV": {"r²SCAN": -1.55, "PBEsol": -1.34, "RPBE": -1.41}, "agreement": "The methods agree on the sign. In r²SCAN, PBEsol and RPBE the interface binds the guest. They span 0.21 eV, or 14% of the largest."}, "cohesion": {"method": "The cell is parted between its two materials by 13 Å of vacuum, with a dipole correction, and relaxed. The change in the work of separation is the guest's energy on the faces less that in its lowest form at the interface (Rice and Wang's measure), so a positive one strengthens it and a negative one embrittles it. This is ideal brittle parting, with no plasticity, and it matters only as far as the guest gathers there. r²SCAN relaxed 6 of the potential's forms on the faces. The two materials stay joined at the cell's second interface.", "lab_check": "This sort missed its lab check, of the sign of a guest's effect on adhesion. With the guest in the lowest form that counted on either face, r²SCAN (in some cases r²SCAN+rVV10) had the right sign in 12 of 13 cases where it lowers a measured adhesion, and in 6 of 11 where it raises one (3 of 11 before we found values on oxides' faces unsound, and stopped counting them). With the guest kept on the wire's face those were 9 of 13 and 9 of 11. Most of the measurements are loose, and a bare face can be far more reactive than a real one.", "with_the_guest_on_the_face_of_the_wire": {"form": "in place of Si, in the outermost plane of the face of MoSi2", "r²SCAN": {"site_without_the_guest": {"neighbours": "4 Si at a mean 2.61 Å and 4 Mo at a mean 2.61 Å"}, "guest_off_that_site_A": 0.99, "guest_to_neighbours_A": {"Si": [1.85], "Mo": [2.12, 2.12, 2.28]}, "largest_move_of_the_host_A": 0.3, "guest_Bader_charge_e": -1.7, "change_in_work_function_eV": 0.05, "segregation_energy_eV": -1.58}, "change_in_work_of_separation_eV_per_guest": {"r²SCAN": -0.03, "PBEsol": 0.0, "RPBE": -0.14}, "at_this_coverage": {"r²SCAN": {"J_m2": 0.0, "percent_of_the_clean_work": -0.1}}, "agreement": "In RPBE it lowers the work of this parting, which isn't the easiest. In r²SCAN and PBEsol the value is within 0.05 eV of zero. They span 0.14 eV, or 100% of the largest."}, "with_the_guest_on_the_face_of_the_other_material": {"form": "1.0 Å beyond the outermost plane of the face of Ru, with one Si site left empty on the other face", "r²SCAN": {"site_without_the_guest": {"neighbours": "4 Si at a mean 2.61 Å and 4 Mo at a mean 2.61 Å"}, "guest_to_neighbours_A": {"Ru": [1.91, 1.91, 1.92]}, "largest_move_of_the_host_A": 0.13, "guest_Bader_charge_e": -0.68, "change_in_work_function_eV": 0.11, "segregation_energy_eV": -2.85}, "change_in_work_of_separation_eV_per_guest": {"r²SCAN": -1.3, "PBEsol": -1.07, "RPBE": -1.26}, "at_this_coverage": {"r²SCAN": {"J_m2": -0.17, "percent_of_the_clean_work": -4.0}}, "agreement": "The methods agree on the sign. In r²SCAN, PBEsol and RPBE it lowers the work of separation of the interface. They span 0.23 eV, or 18% of the largest."}, "notes_on_the_results": {"doubts": ["The clean MoSi2 parts more easily within itself, so this isn't where the joint would break, and its own atoms may also gain by staying on the other face."]}}, "structure": {"about": "The lowest form at the interface, relaxed in r²SCAN, in Å, from the guest outwards. The interface is normal to z.", "cell": [[11.283, 3.918, 0.0], [2.226, 11.755, 0.0], [-0.141, 0.486, 22.089]], "atoms": "C 0.00 0.00 0.00; Si -1.11 0.94 -1.23; Ru 1.54 0.66 1.17; Ru -1.33 0.94 1.24; Ru 0.01 -1.64 1.25; Mo -1.13 -1.71 -1.05; Mo 1.10 2.21 -1.08; Si 1.16 -2.90 -0.83; Ru 0.10 0.00 3.36; Ru -2.82 -1.38 1.23; Si 0.02 -1.10 -3.21; Si 3.16 0.81 -0.99; Ru 0.31 3.21 1.26; Ru 2.64 -1.82 1.34; Si -3.45 -0.41 -0.91; Si 0.04 1.51 -3.30; Si -1.11 3.50 -0.88; Mo -2.30 0.21 -3.26; Mo 2.28 0.21 -3.32; Mo 3.49 -1.82 -1.00; Mo -3.38 2.16 -1.02; Ru -2.64 0.17 3.34; Ru -1.64 -3.78 1.07; Ru -1.11 2.46 3.34; Ru -1.42 -2.30 3.34; Ru 1.62 2.22 3.33; Ru -3.99 1.06 1.31; Ru -2.40 3.39 1.25; Ru 3.06 2.86 1.15; Ru 4.22 0.35 1.08; Ru 2.84 -0.21 3.32; Ru 1.26 -2.52 3.42; Ru 1.15 -4.14 1.28; Si 2.26 -2.37 -3.18; Si -3.34 -2.99 -0.96; Si -2.25 -2.39 -3.25; Si -1.03 -4.44 -1.08; Si 2.23 2.83 -3.27; Si -2.27 2.83 -3.26; Mo 0.00 -3.70 -3.27; Si 1.07 4.75 -0.87; Si 3.32 3.56 -1.09; Mo -0.03 4.14 -3.27; Si 1.13 -0.44 -5.52; Si 4.52 -1.09 -3.23; Ru -1.22 0.89 5.47; Ru -0.03 -1.55 5.47; Si -4.55 -1.11 -3.22; Ru 1.53 0.67 5.44; Si -1.16 0.86 -5.52; Si 4.49 1.51 -3.24; Ru -5.47 -1.10 1.36; Ru -3.83 2.67 3.36; Ru -4.34 -3.62 1.14; Ru -4.20 -2.11 3.35; Si -4.53 1.52 -3.24; Ru -0.29 -4.72 3.33; Ru 0.46 4.71 3.42; Ru 4.37 2.02 3.32; Mo -1.14 -1.74 -5.52; Ru 4.04 -2.70 3.34; Ru 1.94 5.44 1.29; Mo 5.56 2.12 -1.02; Mo 1.11 2.18 -5.54; Ru -2.74 -1.44 5.37; Ru 0.31 3.10 5.45; Ru 2.70 -1.80 5.38; Si -2.27 -5.00 -3.26; Si 1.12 -3.05 -5.51; Ru -3.00 -4.56 3.33; Ru 3.18 4.46 3.32; Si -3.40 -0.43 -5.52; Si 3.36 0.86 -5.50; Mo -3.38 -5.60 -1.01; Si -1.14 3.49 -5.52; Mo -4.52 -3.70 -3.26; Mo 4.53 -3.71 -3.26; Mo 3.39 -1.75 -5.52; Si 2.23 5.44 -3.25; Ru -3.93 1.10 5.44; Ru -2.40 3.34 5.46; Mo -3.41 2.18 -5.52; Ru -1.60 -3.88 5.45; Ru 3.06 2.91 5.45; Mo 4.50 4.13 -3.27; Ru 4.26 0.46 5.45; Ru 1.21 -4.12 5.45; Mo 3.36 6.09 -1.08; Ru -3.05 -6.21 1.36; Ru 4.56 5.24 1.27; Si -1.12 -4.34 -5.51; Si -3.41 -3.05 -5.51; Si -5.63 -4.35 -0.91; Si 3.38 3.49 -5.52; Si 1.09 4.79 -5.52; Si 5.63 4.73 -0.85; Ru 0.10 0.05 7.65; Si 3.40 -4.34 -5.52; Ru -5.49 -1.19 5.46; Ru -4.30 -3.68 5.43; Si -0.03 -1.09 -7.78; Ru 1.91 5.43 5.36; Ru -2.68 0.09 7.42; Ru -5.72 -4.36 3.33; Si -0.01 1.54 -7.79; Ru -1.40 -2.33 7.52; Ru 1.22 -2.53 7.49; Ru 2.85 -0.28 7.52; Ru 1.63 2.29 7.56; Ru 5.90 4.34 3.43; Mo 2.24 0.22 -7.77; Mo -2.28 0.22 -7.78; Mo 5.63 2.18 -5.53; Ru -1.06 2.55 7.71; Ru -5.79 -5.92 1.15; Si -4.50 -6.30 -3.23; Si -2.26 -2.38 -7.77; Si 2.26 -2.39 -7.78; Si 2.22 2.83 -7.79; Si -2.29 2.83 -7.79; Mo -3.39 -5.66 -5.52; Mo -0.01 -3.70 -7.77; Si 4.47 6.74 -3.29; Ru -3.10 -6.14 5.46; Ru 0.53 4.71 7.41; Ru -4.14 -2.07 7.49; Ru 4.58 5.21 5.43; Mo -0.03 4.14 -7.78; Ru 3.98 -2.63 7.43; Ru -4.53 -6.82 3.37; Ru -0.22 -4.71 7.51; Mo 3.36 6.10 -5.53; Ru -3.79 2.60 7.64; Ru 4.75 6.79 3.34; Ru 4.41 2.05 7.56; Si -5.64 -4.35 -5.51; Si 4.49 -1.10 -7.78; Si -5.61 -7.05 -0.97; Si -4.54 -1.09 -7.77; Si 4.51 1.53 -7.77; Si -4.52 1.53 -7.79; Si 5.61 4.78 -5.52; Si 5.55 7.36 -1.09; Ru 3.13 4.53 7.50; Ru -3.04 -4.59 7.61; Si -2.28 -5.01 -7.78; Mo 4.51 -3.70 -7.78; Mo -4.53 -3.70 -7.78; Si 2.23 5.45 -7.78; Ru 6.19 7.50 1.18; Mo 4.49 4.14 -7.78; Si -0.13 -0.70 9.87; Ru -5.82 -5.94 5.44; Si -0.08 1.96 9.77; Si 2.15 -1.88 9.64; Mo 2.10 0.71 9.85; Si 1.12 -0.43 -10.03; Mo -2.38 0.75 9.80; Si -2.45 -1.85 9.65; Si -1.15 0.88 -10.05; Mo -1.15 -1.73 -10.03; Mo 1.09 2.20 -10.05; Mo -0.15 -3.19 9.87; Ru -5.73 -4.38 7.54; Si 2.07 3.36 9.69; Ru 5.96 4.30 7.54; Si -2.45 3.33 9.68; Si -5.65 -6.97 -5.52; Si 1.12 -3.04 -10.05; Si 3.34 0.86 -10.00; Si 4.31 -0.59 9.67; Si -3.39 -0.42 -10.08; Mo 3.38 -1.74 -10.03; Si -1.17 3.49 -10.07; Si -4.66 -0.62 9.68; Mo -3.41 2.18 -10.05; Mo -0.23 4.67 9.81; Si -1.12 -4.33 -10.01; Si -4.51 -6.30 -7.78; Si 2.03 -4.42 9.87; Si -4.73 1.97 9.75; Si 4.31 2.00 9.96; Si -3.41 -3.04 -10.05; Si -2.35 -4.48 9.87; Ru 6.16 7.47 5.46; Si 3.36 3.49 -10.05; Si 1.07 4.80 -10.07; Mo 4.36 -3.26 9.81; Si 4.47 6.74 -7.79; Ru -4.56 -6.84 7.67; Ru 4.80 6.71 7.70; Mo -4.70 -3.20 9.83; Si 3.39 -4.35 -10.04; Si 2.06 5.89 9.64; Mo 4.34 4.59 9.82; Mo 5.63 2.19 -10.04; Mo -3.41 -5.65 -10.04; Mo 3.35 6.08 -10.04; Si -4.70 -5.72 9.77; Si -5.66 -4.35 -10.04; Si 5.60 4.79 -10.05; Si -5.66 -6.97 -10.07"}, "run_times": ["relaxations with the learned potential PET-MAD, which propose the guest's sites, 3 runs (81 to 202 atoms): 62 to 761 s each on 16 vCPUs (AMD EPYC).", "r²SCAN relaxation, 4 runs (81 atoms): 51 to 84 s each on 8 vCPUs (AMD EPYC).", "r²SCAN single point, with a search for lower electronic states, in the DFT code, 4 runs (81 atoms): 231 to 310 s each on 8 vCPUs (AMD EPYC).", "PBEsol stresses of the perfect crystal, for its lattice, in the DFT code (3 atoms): 20 s on 16 vCPUs (AMD EPYC).", "PBEsol single point, with a search for lower electronic states, in the DFT code, 4 runs (81 atoms): 141 to 569 s each on 8 vCPUs (AMD EPYC, Intel Xeon).", "RPBE stresses of the perfect crystal, for its lattice, in the DFT code (3 atoms): 19 s on 16 vCPUs (AMD EPYC).", "RPBE single point, with a search for lower electronic states, in the DFT code, 4 runs (81 atoms): 165 to 194 s each on 8 vCPUs (AMD EPYC, Intel Xeon).", "r²SCAN relaxation, 11 runs (202 atoms): 258 to 650 s each on 16 vCPUs (AMD EPYC, AMD EPYC 9755, Intel Xeon 6975P-C).", "r²SCAN single point, with a search for lower electronic states, in the DFT code, 2 runs (202 atoms): 53 to 83 s each on one H200.", "r²SCAN relaxation, 10 runs (202 to 432 atoms): 14 to 36 s each on one H100.", "r²SCAN single point, with a search for lower electronic states, in the DFT code, 13 runs (202 to 432 atoms): 49 to 104 s each on one H100.", "PBEsol single point, with a search for lower electronic states, in the DFT code, 6 runs (202 to 432 atoms): 22 to 43 s each on one H100.", "PBEsol single point, with a search for lower electronic states, in the DFT code (202 atoms): 27 s on one H200.", "RPBE single point, with a search for lower electronic states, in the DFT code, 6 runs (202 to 432 atoms): 31 to 51 s each on one H100.", "RPBE single point, with a search for lower electronic states, in the DFT code (202 atoms): 26 s on one H200.", "r²SCAN relaxation (202 atoms): 16 s on one H200.", "PBEsol single point, with a search for lower electronic states, in the DFT code (202 atoms): 1,084 s on 16 vCPUs (Intel Xeon).", "RPBE single point, with a search for lower electronic states, in the DFT code, in which at least one calculation stopped for want of memory: 113 s on 16 vCPUs (AMD EPYC).", "RPBE single point, with a search for lower electronic states, in the DFT code (202 atoms): 1,048 s on 32 vCPUs (Intel Xeon).", "rev-vdW-DF2 stresses of the perfect crystal, for its lattice, in the DFT code (3 atoms): 36 s on 16 vCPUs (Intel Xeon).", "rev-vdW-DF2 single point, with a search for lower electronic states, in the DFT code, 2 runs (81 atoms): 114 to 119 s each on 8 vCPUs (AMD EPYC).", "rev-vdW-DF2 single point, with a search for lower electronic states, in the DFT code, 2 runs (432 atoms): 28 to 34 s each on one H100."]}